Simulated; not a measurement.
{"formula": "NiCuSb2", "space_group": "P-3m1", "property": "electric field gradients and quadrupole couplings", "method": {"name": "r²SCAN", "program": "our DFT code", "known_error": "In our tests on 74 crystals, 83 quadrupole couplings of various elements lay typically 10% from the measured ones, and within 25% four times in five, though small ones can be far off."}, "notes": ["The gradients are for atoms at rest. Vzz is the tensor's principal value of largest size. A coupling is the size of eQVzz/h, for the isotope's tabulated quadrupole moment Q (Stone, IAEA, INDC(NDS)-0833, 2021).", "Spin–orbit coupling is left out, which can move the gradients at and beside Sb. In our tests it moved some heavy elements' by next to nothing, and Bi's in Bi₂Se₃ by over half.", "The gradient at Ni is less sure than the known error says. In our repeats of gradients over 0.3 × 10²¹ V/m² that passed our other checks, our DFT code's and VASP's sizes differed by over a quarter at 17 of 48 sites of Ni and 12 of 44 of Ir, against 4% of all others."], "caution": "Some of these results are doubtful; see the notes after them.", "values": {"sites": {"Ni": {"Vzz_1e21_V_per_m2": -1.55, "asymmetry": 0.0, "isotope": "61Ni", "quadrupole_coupling_size_MHz": 6.08, "highest_NQR_line_MHz": 3.04}, "Cu": {"Vzz_1e21_V_per_m2": -3.76, "asymmetry": 0.0, "Vzz_axis": "along c (towards a neighbouring Ni)", "isotope": "63Cu", "quadrupole_coupling_size_MHz": 20.0, "highest_NQR_line_MHz": 10.0}, "Sb": {"Vzz_1e21_V_per_m2": 6.95, "asymmetry": 0.0, "isotope": "121Sb", "quadrupole_coupling_size_MHz": 91.2, "highest_NQR_line_MHz": 27.4}}}, "structure": {"cell": {"a": 4.064, "c": 5.109}, "sites": [["Ni", "1a", 0, 0, 0], ["Cu", "1b", 0, 0, 0.5], ["Sb", "2d", "1/3", "2/3", 0.2255]], "relaxed_in": "r²SCAN", "starting_structure": "a measured one from the Crystallography Open Database"}, "ground_state": {"method": "r²SCAN", "program": "our DFT code", "energy_above_hull_meV_per_atom": 14, "magnetic_order": "none"}, "notes_on_the_results": {"notes": ["By Löwdin's projections, Cu's d orbitals hold 9.74 electrons, and dxy + dx²−y² − (dxz + dyz)/2 − dz² is 0.00, with z along the axis of Vzz. These counts move charge from anions to cations, so they compare only between sites with like neighbours, and to about 0.03 electron. A positive imbalance makes Vzz more positive, but uneven p orbitals, which aren't counted, often outweigh it.", "At Ni and Sb, a coarser mesh of k-points may change the gradient by up to a quarter, or by 0.04 × 10²¹ V/m² where it is small."]}, "run_times": {"this_property": ["Our DFT code, r²SCAN single point with electric field gradients, 2 runs (4 atoms): 11 s (6,174 k-points) and 22 s (16,896 k-points) on 16 vCPUs (AMD EPYC).", "Our DFT code, r²SCAN single point (4 atoms, 3,328 k-points): 30 s on 4 vCPUs (AMD EPYC).", "Together these used 11 vCPU-minutes."]}}